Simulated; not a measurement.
{"formula": "Sc2Co21B6", "space_group": "Fm-3m", "property": "magnetic ground state among collinear orders", "method": {"name": "r²SCAN", "program": "dft", "known_error": "On metals of V to Ni other than oxides and halides in our tests, it told rightly whether a magnet has a net moment or is an antiferromagnet in 82 of 96, made strong magnets' net moments 14% too large on average, and gave moments to 13 of 22 that have no magnetic order. Its competing phases and elements may have used one too. Put on one zero, their energies agreed within 0.13 meV per atom in nine of ten, but about one magnetic run in fifty ended in another state."}, "notes": ["The moments are spins alone, and a site's is that within a sphere whose radius is about 0.4 of its atom's shortest bond.", "A label such as Co1 counts that element's sites, in the structure's order.", "Moments that are too large can reverse the polarisation's sign, as they do in iron.", "r²SCAN puts the magnetic metals Cr, Fe and Co too low in energy beside many of their compounds, so one that has been made can seem unstable, most of all where that element is among its competing phases.", "In our tests r²SCAN made most magnetic metals' net moments too large, a few by over half. A weak moment can be several times too large, and even a large one may not be real."], "caution": "Some of these results are doubtful; see the notes after them.", "structure": {"cell": {"a": 10.526}, "sites": [["Sc", "8c", 0.25, 0.25, 0.25], ["Co", "4a", 0, 0, 0], ["Co", "32f", 0.3868, 0.3868, 0.3868], ["Co", "48h", 0, 0.1719, 0.1719], ["B", "24e", 0.2684, 0, 0]], "relaxed_in": "r²SCAN", "starting_structure": "a calculated one from the Materials Project"}, "values": {"magnetic_order": "ferromagnetic", "kind_of_order_is_decided_in_this_method": true, "net_moment_μB_per_formula_unit": 29.12, "magnetisation_T": 1.16, "site_moments_μB": {"Sc": -0.25, "Co1": 2.13, "Co2": 1.26, "Co3": 1.67, "B": -0.1}, "spin_polarisation_at_fermi_level_percent": -57, "list_of_orders": [{"order": "parallel spins", "energy_meV_per_magnetic_atom": 0}, {"order": "spins opposed in none of the Co3–Co3 pairs at 2.32 Å, none of the Co2–Co2 pairs at 2.38 Å, all of the Co1–Co3 pairs at 2.56 Å and none of the Co2–Co3 pairs at 2.63 Å", "energy_meV_per_magnetic_atom": 24}, {"order": "spins opposed in none of the Co3–Co3 pairs at 2.32 Å, none of the Co2–Co2 pairs at 2.38 Å, none of the Co1–Co3 pairs at 2.56 Å and all of the Co2–Co3 pairs at 2.63 Å", "energy_meV_per_magnetic_atom": 91}, {"order": "spins opposed in all of the Co3–Co3 pairs at 2.32 Å, 1/3 of the Co2–Co2 pairs at 2.38 Å, half of the Co1–Co3 pairs at 2.56 Å and half of the Co2–Co3 pairs at 2.63 Å (0.7 to 1.9 μB on Co)", "energy_meV_per_magnetic_atom": 152}]}, "ground_state": {"method": "r²SCAN", "program": "dft", "energy_above_hull_meV_per_atom": 43}, "notes_on_the_results": {"notes": ["By their coarse meshes of k-points, the list's energies can be several meV off.", "The polarisation is averaged over about 0.1 eV, and is negative since it favours the minority spin.", "The opposed moments on Sc are too small to count in the order's name, and over 0.5 μB they would make it ferrimagnetic.", "This is the lowest state found from 11 collinear starts. The list's distances and energies, per Co, are from rougher runs with fewer k-points, on the structure relaxed from parallel spins. With the two compared states relaxed and with the full k-points, the best other state lies 25 meV per Co higher. The list leaves out further states, from +91 up."]}}